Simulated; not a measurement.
{"formula": "La3CoSn", "space_group": "P-1", "property": "Bader charges", "method": {"name": "r²SCAN, with Bader's analysis of the density", "program": "our DFT code", "known_error": "In our tests on over 100 crystals, our DFT code's and VASP's mean charges of an element differed by 0.01 e in the median, and by about 0.3 e at most, in perchlorates, where our DFT code's match a calculation with all the electrons."}, "notes": ["Sites are numbered by element in the order of the structure's list, and are given only where an element's atoms differ by 0.05 e or more.", "A Bader charge is not an oxidation state: in a salt it's usually smaller, and in an alloy it also counts how the atoms share the space.", "Our own script averages the atoms' charges, and gives any maximum of the density on a bond between two like atoms of a non-metal or metalloid to those atoms.", "Electrons between the atoms, as in an electride, count as an atom's unless the density has a maximum there.", "The values leave out spin–orbit coupling.", "The remaining notes are on the crystal's structure and ground state.", "r²SCAN puts the magnetic metals Cr, Fe and Co too low in energy beside many of their compounds, so one that has been made can seem unstable, most of all where that element is among its competing phases."], "caution": "The crystal's structure or ground state is in some doubt; see the notes after the results.", "values": {"mean_charges_e": {"La": 0.88, "Co": -1.15, "Sn": -1.48}, "charges_of_unlike_sites_e": {"La1": 0.9, "La2": 0.81, "La3": 0.92}, "mean_basin_volumes_Å3": {"La": 28.8, "Co": 19.4, "Sn": 39.0}}, "structure": {"cell": {"a": 6.159, "b": 6.959, "c": 7.249, "alpha": 107.98, "beta": 100.1, "gamma": 92.47}, "sites": [["La", "2i", 0.1746, 0.3858, 0.156], ["La", "2i", 0.2945, 0.3, 0.66], ["La", "2i", 0.3129, 0.854, 0.7673], ["Co", "2i", 0.438, 0.6897, 0.0094], ["Sn", "2i", 0.1898, 0.9027, 0.25]], "relaxed_in": "r²SCAN", "starting_structure": "a calculated one from the Alexandria database"}, "ground_state": {"method": "r²SCAN", "program": "our DFT code", "energy_above_hull_meV_per_atom": 67, "magnetic_order": "none"}, "notes_on_the_results": {"notes": ["The remaining notes are on the crystal's structure and ground state.", "Another structure of this formula, one from Alexandria in space group Pm-3m, lies 38 meV per atom below the crystal."]}, "run_times": {"this_property": ["Our DFT code, r²SCAN single point with Bader charges (10 atoms, 336 k-points): 72 s on 16 vCPUs (Intel Xeon)."]}}